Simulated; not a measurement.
{"formula": "Ba3Sn2O7", "space_group": "I4/mmm", "property": "quasiparticle band gap", "method": {"name": "G₀W₀ from r²SCAN, without phonons or spin–orbit coupling, but for the values that name the coupling", "program": "dft", "known_error": "In our tests on 25 oxides such as SnO₂, CaO and LaAlO₃, G₀W₀ from r²SCAN missed 12 measured band gaps by 0.4 eV on average, either way, and lay 0.3 above 13 edges of absorption."}, "notes": ["For the gap with spin–orbit coupling, each band edge is moved as the coupling moves it in r²SCAN.", "Excitons absorb light below this gap: by some tens of meV in a covalent semiconductor, by up to several tenths of an eV in an oxide, and by 1 to 4 eV where molecular ions or separate groups, such as NO₂⁻ or VO₄³⁻, hold them.", "The DFT code gives the quasiparticle levels, and our own scripts extrapolate them in plane waves and k-points and interpolate them onto a denser mesh of k-points.", "Coordinates of k are in the reciprocal axes of the conventional cell."], "structure": {"cell": {"a": 4.148, "c": 21.564}, "sites": [["Ba", "2a", 0, 0, 0], ["Ba", "4e", 0, 0, 0.1853], ["Sn", "4e", 0, 0, 0.4038], ["O", "2b", 0, 0, 0.5], ["O", "4e", 0, 0, 0.3084], ["O", "8g", 0, 0.5, 0.0952]], "relaxed_in": "r²SCAN", "starting_structure": "a calculated one from the Open Quantum Materials Database"}, "values": {"band_gap_eV": 3.97, "gap_type": "indirect", "valence_top_at": "zone-boundary point k = (0.5, 0.5, 0)", "conduction_bottom_at": "Γ", "least_direct_gap_eV": 4.3, "least_direct_gap_at": "Γ", "numerical_error_eV": 0.06, "quasiparticle_weight_at_valence_top": 0.76, "quasiparticle_weight_at_conduction_bottom": 0.83, "gap_between_the_same_states_in_r²SCAN_eV": 2.62, "gap_between_the_same_states_with_bare_exchange_eV": 11.6, "band_gap_with_spin_orbit_eV": 3.97, "least_direct_gap_with_spin_orbit_eV": 4.25}, "ground_state": {"method": "r²SCAN", "program": "dft", "energy_above_hull_meV_per_atom": 0, "band_gap_eV": 2.62, "band_gap_with_spin_orbit_eV": 2.62, "magnetic_order": "none"}, "notes_on_the_results": {"notes": ["On 72 k-points, with the screening and the empty bands cut off at 100 eV, G₀W₀'s gap is an unconverged 3.74 eV. Extrapolating the mesh, from 36 and 72 points, changes that by −0.01 eV. Extrapolating the basis, by runs with harder PAW files and cutoffs of up to 260 eV on a coarser mesh, and by a remainder that is fitted to higher cutoffs in small cells, changes it by +0.24 eV. The numerical error is about ±0.06 eV, mostly from the basis.", "Spin–orbit coupling changes r²SCAN's gap by under 0.02 eV."]}, "run_times": {"this_property": ["G₀W₀@r²SCAN quasiparticle energies with their ground state, 3 runs (12 atoms): from 18 s (16 k-points, 471 bands, 100 eV screening cutoff) to 39 s (16 k-points, 511 bands, 105 eV screening cutoff) on 4 vCPUs (AMD EPYC), summing to 87 s.", "G₀W₀@r²SCAN quasiparticle energies with their ground state, 3 runs (12 atoms): from 20 s (72 k-points, 471 bands, 100 eV screening cutoff) to 72 s (16 k-points, 1,824 bands, 260 eV screening cutoff) on 16 vCPUs, summing to 2.1 min.", "r²SCAN single point with band energies (12 atoms, 64 k-points, bands at 11 k-points): 25 s on 4 vCPUs (AMD EPYC 7R43).", "r²SCAN+SOC single point with band energies (12 atoms, 64 k-points, with a search for the band edges over many further k-points): 32 s on 4 vCPUs (Intel Xeon 6975P-C).", "Together these used 44 vCPU-minutes."]}}